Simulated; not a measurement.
{"formula": "C7H6ClNS", "space_group": "P-1", "property": "refractive index and optical absorption", "method": {"name": "r²SCAN+rVV10 by independent particles, moved to HSE06's gap, without excitons, local fields, phonons or spin–orbit coupling", "program": "dft", "known_error": "In our tests on three crystals of molecules or rare-gas atoms the refractive index was 6 to 9% too high, partly because their relaxed cells are denser than the measured ones."}, "notes": ["Local fields, which are strong in a molecule or a molecular ion, would lower the index most along its bonds, and can halve the birefringence.", "The onsets rest on HSE06's gap, which is too narrow in such crystals, and leave out excitons, which lower a real edge and so take back much of that error, or reverse it. In our two tests, that gap lay 0.3 and 0.4 eV above the measured edge of absorption.", "Coordinates of k are in the reciprocal axes of the conventional cell.", "The remaining notes are on the crystal's structure and ground state.", "In a crystal of molecules, the gap in r²SCAN+rVV10 was typically 35 to 45% narrower than by G₀W₀ in our tests."], "values": {"refractive_index_at_long_wavelengths": 1.94, "electronic_permittivity": 3.75, "refractive_index_at_589_nm": 2.03, "refractive_index_at_589_nm_by_polarisation": {"at 28° from a": 1.64, "at 13° from c": 2.16, "at 29° from b": 2.24}, "birefringence_at_long_wavelengths": 0.493, "birefringence_at_589_nm": 0.596, "abbe_number": 12, "onset_of_direct_absorption_at_1_per_μm_eV": 3.2, "onset_above_band_gap_eV": 0.04, "onset_of_direct_absorption_at_10_per_μm_eV": 3.28, "direct_absorption_at_589_nm_per_μm": 0, "efficiency_of_an_ideal_solar_cell_0.5_μm_thick_by_direct_absorption_percent": 2.8}, "structure": {"cell": {"a": 3.852, "b": 5.585, "c": 16.476, "alpha": 91.02, "beta": 95.71, "gamma": 90.65}, "sites": [["C", "2i", -0.0032, 0.2546, 0.2332], ["C", "2i", 0.0584, 0.7879, 0.6864], ["C", "2i", 0.0623, 0.3725, 0.3756], ["C", "2i", 0.176, 0.4618, 0.2133], ["C", "2i", 0.2359, 0.5784, 0.3551], ["C", "2i", 0.2595, 0.5052, 0.1288], ["C", "2i", 0.2919, 0.6261, 0.2753], ["H", "2i", 0.0219, 0.3385, 0.4385], ["H", "2i", 0.1064, 0.8753, 0.8129], ["H", "2i", 0.1429, 0.1581, 0.0935], ["H", "2i", 0.1978, 0.9477, 0.6711], ["H", "2i", 0.2789, 0.3379, 0.0184], ["H", "2i", 0.4315, 0.7855, 0.2599], ["N", "2i", 0.2008, 0.3255, 0.0756], ["S", "2i", 0.4304, 0.7662, 0.1006], ["Cl", "2i", 0.3993, 0.7774, 0.4325]], "relaxed_in": "r²SCAN+rVV10", "starting_structure": "a measured one from the Crystallography Open Database"}, "ground_state": {"method": "r²SCAN+rVV10", "program": "dft", "energy_above_hull_meV_per_atom": 245, "magnetic_order": "none"}, "notes_on_the_results": {"notes": ["Every transition is moved up by 0.70 eV, which makes the least direct gap 3.16 eV, as in HSE06. That is also its band gap.", "The transition across r²SCAN+rVV10's least direct gap, at the zone-boundary point k = (0, 0.5, 0), is forbidden or nearly so: its Kane energy 2|p|²/m is under 0.01 eV. The first transition at that point whose mean Kane energy is 1 eV or more lies 0.09 eV higher.", "Some polarisation reaches 1 per μm at 3.18 eV, and at 3.33 eV all of them do, a spread of 0.15 eV. The first polarisation lies at 46° from b and the last at 44° from c, 87° apart.", "Up to 10 eV, the mean ε₂, smoothed by 0.1 eV, has 5 peaks, of which the lowest in energy and the most prominent are 2.8 at 4.2 eV, 3.7 at 4.8 eV, 4.1 at 5.7 eV and 3.7 at 6.2 eV.", "Sunlight (AM1.5G) offers 1.2 mA/cm² above the band gap of 3.16 eV, of which a film 500 nm thick on a mirror, with no reflection at its front, absorbs 1.1. With only the radiative loss of a perfect absorber with that gap, a film's efficiency would be 2.8%.", "The remaining notes are on the crystal's structure and ground state.", "Its volume ends 7% smaller than in the measured structure from which it began. The calculation leaves out thermal and zero-point expansion."]}, "run_times": {"this_property": ["HSE06 single point with band energies (32 atoms, 30 k-points, bands at 8 k-points): 34 s on 16 vCPUs (AMD EPYC).", "r²SCAN+rVV10 single point with independent-particle optics (32 atoms, 48 k-points, 24-point k-mesh for the optics, 135 bands, k·p interpolation between the k-points): 23 s on 16 vCPUs (Intel Xeon).", "r²SCAN+rVV10 single point with independent-particle optics (32 atoms, 48 k-points, 1 k-point for the optics, 43 empty bands): 19 s on 16 vCPUs (AMD EPYC).", "Together these used 20 vCPU-minutes."]}}